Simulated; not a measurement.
{"film": "amorphous In–Ge oxide (In:Ge = 5:1)", "defect": "one added H", "series": "Added H atoms in amorphous In–Ge oxide (In:Ge = 5:1), from site to site", "method": "Plane-wave PAW DFT in our DFT code, at the one k-point (¼, ¼, ¼) and at the film's own fixed lattice. r²SCAN found the structures, with the middle of a smooth cutoff at 330 eV in the searches and then at 540 eV. HSE06, DD-PBE0 and HISS are single points at those structures, at 510 eV. DD-PBE0 has 1/ε∞ = 0.26 of exact exchange, by the film's calculated ε∞, and HISS is a double range-separated hybrid. An even number of electrons was relaxed without spin, and then tested for a lower magnetic state in r²SCAN, but in the hybrids only at saddles with a narrow gap. \"HSE06, relaxed\" is no single point, but has each structure converged again in HSE06. At each charge DFT relaxed starting structures about the site, and for a full shell that stayed there a learned potential proposed more. The lowest form at the site was taken, which needn't be the lowest in the cell. Where hops were searched, it then settled, step by step, into any lower minimum that it reaches with its electrons kept, either over less than 0.2 eV or, if that minimum is no hop away, by a way no higher than its lowest hop. Values are for the settled form unless they say otherwise. H was searched throughout one sphere, of radius 3.5 Å about an O, so its forms lie at different places. At +1 it's a hydroxyl. At −1 it was searched as H⁻ on metal, and separately as a hydroxyl beside two electrons that metals trap within 4.2 Å of the H, and a level takes the lower of those in each method unless it says otherwise. That second search mostly began by drawing two metals together as the O between them made way, or by making room for a lone pair on any Sn, Sb or Ge. It had no learned potential, hops or settling, so how fast its form arises is unknown, and charge 0 wasn't started from it. A formation energy has the Fermi level at the conduction edge, counts O from ½O₂ and H from ½H₂ at rest, and has Kumagai and Oba's correction for a charge's images. A level (q/q′) is the Fermi level at which those charges tie. Levels are counted from the same method's conduction edge in the perfect cell, with its atoms at rest, so a negative one is in the gap and a positive one in the band. That edge is at Γ, from a 2×2×2 mesh. Electrons that spread over more than a quarter of the atoms are the band's, and give no value. Atoms' shares and charges, lengths and harmonic wavenumbers are r²SCAN's. A free energy adds the ideal gas and three modes for each atom that comes or goes, and no other change in the film's vibrations or edges. To see whether the glass itself had relaxed, each full shell's form was undone, with any missing O put back in the best of up to 25 holes. A form one hop away wasn't, and may include such a gain. It's the end of one of the lowest few hops, and others may end lower. A metal counts as bonded to O and to H within 2.65 and 2.45 Å for In and 2.35 and 2.1 Å for Ge. A bond to O is broken or made if it passes that by 0.15 Å on both sides. Coordinates are in Å from the O, the vacant site, the H or the middle of two H.", "film's_making": "The film is modelled by 6 cubic and periodic cells of 155 atoms, with no surface and no hydrogen of their own. They're fully oxidised (In at +3, Ge at +4), so no cation dopes them, and they have no carriers. A learned potential cooled each from a melt, at 30 K/ps from 1,900 to 700 K, at no pressure. Its cations began mixed at random, and cells so small can't show whether they would separate. 1 more of this film's cells was dropped for beginning to crystallise. r²SCAN relaxed the cells to zero pressure, though a cube keeps a shear stress, mostly of 1 to 2 GPa, and aged them: it put a vacancy (neutral, and +2) or a proton at each O, or a hydride beside each metal atom, relaxed, undid that and relaxed again, and kept forms that were over 0.04 eV lower with no O–O or metal–metal bond. A wider search can still find lower ones. A sputtered or ALD film isn't made so, and its structure may differ.", "known_errors": "A random sample of defects was repeated, across some tens of amorphous oxides of In or Sn with various other cations. At the same structures, 34 r²SCAN levels differed in VASP by 0.03 eV, and 70 formation energies by 0.05 (root mean squares; 2 and 4% of the gap). From each method's conduction edge, 136 levels lay on average 0.53 eV higher in r²SCAN than in the RPA with G₀W₀'s edge, and 0.38 higher in HSE06 (20 and 14% of G₀W₀'s gap). DD-PBE0's and HISS's differed from the RPA's by 2 and 4% of it (root mean squares), though their gaps are 19 and 23% wider. None of those was a one-electron level, or that of a hydroxyl's own search. At 16 sites in ten oxides with other cations than In, Ga and Zn, about 50% more starts were added to r²SCAN's search for a hydroxyl at −1. Fourteen kept their energy within 0.05 eV. One came out 0.09 eV higher, and one 0.74 lower, which lowers its level by about a third of r²SCAN's gap. The following tests are of the same methods in amorphous In–Ga–Zn oxides. At 34 sites r²SCAN's search was repeated with twice the effort and another seed. Of their 60 forms, 49 kept their energy within 0.05 eV. Seven came out lower, by up to 0.4 eV (about 30% of r²SCAN's gap), and four higher, by up to 0.75. Forms in five compositions were relaxed again in cells eight times as large, in r²SCAN at the lower cutoff and with no new search. Some bare vacancies then gave their electrons to the band, and fell by 0.4 to 1.5 eV (30% of r²SCAN's gap or more), so the small cell can hold forms that a film wouldn't. They were all three neutral ones whose filled level lay within 0.3 eV of the conduction edge, three of 13 from there to 0.7, and seven of nine at +1 within 0.6, but none of 13 deeper forms. With electrons kept at the defect, 39 levels moved by 0.05 eV (root mean square; 4% of that gap), and 81 formation energies by 0.06, but 20 others, in which more than five atoms move over 0.5 Å, by 0.18 (15%). Those tests were made before the hydroxyl was searched at −1. With about twice the starts its energy stayed within 0.05 eV at 17 of 24 sites, fell at six, by up to 0.3 eV (about 25% of r²SCAN's gap), and rose at one, by 0.4. A site then also starts from the whole cell's other minima, which lowered about one in eight, by a median of 0.3 eV and up to 1.2. Others may be missed by as much. In cells eight times as large, 20 forms with two electrons trapped beside one H were relaxed again too. Five of the nine whose filled level lay over r²SCAN's conduction edge or within 0.3 eV of it gave them to the band, but none of 11 deeper ones. With their electrons kept, their levels moved by 0.05 eV (root mean square; 3% of r²SCAN's gap). With the hydroxyl, 13 r²SCAN levels differed in VASP by 0.02 eV (2% of the gap), and 11 lay on average 0.57 eV over the RPA's, HSE06's 0.36 over, DD-PBE0's 0.04 under and HISS's 0.06 over (19, 12, 1 and 2% of G₀W₀'s gap). The correction for images puts its whole charge at the H, which by a model of two point charges lowers its level by about 0.02 eV.", "lab_check": "Nothing that this method gives for defects in this film has been checked against measurements. Against six measured amorphous oxides with Sn or Mg, HSE06's gaps were on average 31% too narrow, and HISS's and DD-PBE0's 12 and 15% off (root mean squares). What follows is of the same method in oxides of In, Ga and Zn alone. We found no measured thermodynamic level or formation energy of this defect in an amorphous film, so those and their trends with composition are unchecked. r²SCAN and HSE06 make H a shallow donor in crystalline ZnO, In₂O₃ and β-Ga₂O₃, as H or muonium is observed to be, while DD-PBE0 and HISS put its (+1/−1) level 0.3 eV under β-Ga₂O₃'s conduction edge. In dense amorphous InGaZnO₄ each method makes the lowest H⁺ stabler than the lowest H⁻ up to the conduction edge, in all eight cells, and in HSE06 no neutral atom was stable at any of 58 sites, as measured carriers and muons imply. A hydroxyl beside two trapped electrons, which was searched after that check, is stabler than the cell's lowest H⁺ at the edge in one of them in DD-PBE0 and HISS, and in none in r²SCAN or HSE06. With no bar set, H⁻'s filled level there (at the 50 or so sites where it stood out from the valence band) was on average 27% shallower in HSE06 than a measured state that grows with H but may be OH's, and 3 to 6% deeper in HISS and DD-PBE0. Five of hydrogen's harmonic wavenumbers in crystalline ZnO and In₂O₃ were 5.3% from measured ones in r²SCAN (root mean square, with the stretches' anharmonicity taken out), which just misses our bar of 5%. HSE06's gap of amorphous InGaZnO₄ is 21% under measured ones, and DD-PBE0's and HISS's are 8 to 9% over.", "cell": {"atoms": "In50 Ge10 O95", "side_Å": 12.72, "film's_density_g/cm³": 6.45}, "site": "cell 2, site 104, an O that was chosen at random, apart from its cell's others", "cell's_gap_eV": {"r²SCAN": 1.2, "HSE06": 2.17, "DD-PBE0": 2.95, "HISS": 3.1, "HSE06, relaxed": 2.23}, "calculated_static_permittivity_in_the_correction": 15.0, "charges": [{"charge": "+1", "starting_structures": "57, of which 4 went to another place or bonding", "hydrogen_is": "a hydroxyl", "hydrogen": [{"nearest_O_Å": 0.979, "next_O_Å": 1.81, "between_those_O_Å": 2.77, "nearest_O's_metals": "In at 2.06 Å (5 O), In at 2.13 Å (5 O)", "Bader_charge_e": 0.62}], "from_the_chosen_site_Å": 3.32, "film's_change": {"furthest_move": "O by 1.72 Å", "move_over_0.5_Å": "3 O and 1 Ge", "bonds_broken": "2 In–O and 1 Ge–O", "bonds_made": "1 In–O and 2 Ge–O"}, "atoms_within_3.5_Å_xyz": "H 0.00 0.00 0.00; O -0.42 0.61 -0.64; O 0.59 -0.88 1.46; O -0.77 -2.39 -0.66; Ge -0.09 -2.42 0.94; In -1.43 2.14 0.44; O 0.08 1.79 1.91; In -1.26 -0.20 -2.34; O 2.38 1.67 -0.78; In 2.17 1.78 1.36; O 2.25 -2.09 -1.44; In 0.20 0.14 3.44; In 3.13 -0.17 -1.52", "H's_wavenumbers_cm⁻¹": [3420, 1048, 771], "formation_energy_eV": {"r²SCAN": -1.23, "HSE06": -0.93, "DD-PBE0": -0.59, "HISS": -0.34, "HSE06, relaxed": -0.91}, "of_which_the_images'_correction_in_r²SCAN_eV": 0.09, "to_add_for_a_free_energy_eV": {"for its H, against 0.05 bar of H₂": {"100 °C": 0.44}}}, {"charge": "0", "searched_without": "any start from the hydroxyl beside trapped electrons, which with one electron may be a form too, and the lowest", "starting_structures": "2, of which 1 trapped their charge elsewhere in the film and 1 gave electrons to the conduction band", "no_form": "r²SCAN found none here, and the hybrids weren't tried."}, {"charge": "−1", "searched_as": "H⁻ on metal", "starting_structures": "45, of which 13 gave electrons to the conduction band and 5 went to another place or bonding", "hydrogen_is": "H on metal", "hydrogen": [{"nearest_O_Å": 2.322, "its_metals": "Ge at 1.49 Å (3 O)", "Bader_charge_e": -0.22}], "from_the_chosen_site_Å": 2.65, "film's_change": {"furthest_move": "O by 1.51 Å", "move_over_0.5_Å": "7 O and 1 In", "bonds_broken": "2 In–O and 1 Ge–O", "bonds_made": "2 In–O"}, "atoms_within_3.5_Å_xyz": "H 0.00 0.00 0.00; Ge -0.51 1.20 0.72; O 2.04 1.12 -0.07; O 1.12 -0.80 1.95; O -1.80 0.39 1.76; O -1.02 2.35 -0.55; O 0.51 -2.51 -0.70; O -0.50 0.22 -2.65; Ge 2.44 0.20 1.33; O -2.54 -0.97 -0.65; In 0.73 -1.48 -2.57; O -0.03 2.43 1.93; In 0.72 -2.91 1.33; In -0.05 2.22 -2.55; In -1.69 -2.88 -0.80", "H's_wavenumbers_cm⁻¹": [2275, 795, 715], "formation_energy_eV": {"r²SCAN": 1.41, "HSE06": 1.35, "DD-PBE0": 1.0, "HISS": 0.96, "HSE06, relaxed": 1.3}, "of_which_the_images'_correction_in_r²SCAN_eV": 0.12, "a_lower_form_one_hop_away": {"hop": "from H on metal to a hydroxyl", "barrier_in_r²SCAN_eV": 0.44, "formation_energy_eV": {"r²SCAN": 1.07, "HSE06": 1.09, "DD-PBE0": 0.8, "HISS": 1.04, "HSE06, relaxed": 0.99}}}, {"charge": "−1", "searched_as": "a hydroxyl beside two trapped electrons", "starting_structures": "104, of which 11 went to another place or bonding, 46 gave electrons to the conduction band and 7 trapped their charge elsewhere in the film", "hydrogen_is": "a hydroxyl", "hydrogen": [{"nearest_O_Å": 0.972, "next_O_Å": 2.28, "between_those_O_Å": 2.83, "nearest_O's_metals": "Ge at 1.80 Å (4 O), In at 2.33 Å (6 O)", "Bader_charge_e": 0.64}], "trapped_electrons": {"of_the_highest_filled_level": "Ge with 3 O has 28% (and gains 1.02 e)"}, "from_the_chosen_site_Å": 3.35, "film's_change": {"furthest_move": "Ge by 1.95 Å", "move_over_0.5_Å": "2 Ge, 7 O and 2 In", "bonds_broken": "4 In–O and 1 Ge–O", "bonds_made": "4 In–O"}, "atoms_within_3.5_Å_xyz": "H 0.00 0.00 0.00; O -0.69 0.23 0.64; O 1.96 -0.71 0.94; Ge -0.78 -0.68 2.19; O 0.38 1.74 -1.76; O -1.73 -1.09 -1.76; O 1.14 -1.93 -1.66; In -2.77 -0.56 -0.09; In 1.60 -2.68 0.20; O 1.07 2.93 0.77; O -2.18 -1.71 1.72; O 0.34 -1.93 2.68; Ge 3.30 0.21 0.31; Ge 1.73 2.71 -0.98; O 2.96 1.21 -1.08; O -0.39 -3.37 0.19; In -1.60 2.56 -1.72", "H's_wavenumbers_cm⁻¹": [3651, 880, 624], "trapped_electrons'_Kohn–Sham_level_eV": {"r²SCAN": -0.39, "HSE06": -1.0, "DD-PBE0": -1.74, "HISS": -1.62, "HSE06, relaxed": -1.06}, "formation_energy_eV": {"r²SCAN": 0.9, "HSE06": 0.82, "DD-PBE0": 0.48, "HISS": 0.56, "HSE06, relaxed": 0.78}, "of_which_the_images'_correction_in_r²SCAN_eV": 0.09, "relaxed_at_+1,_in_r²SCAN_at_the_lower_cutoff": {"over_the_form_given_at_+1_eV": 1.0, "film's_furthest_atom_from_its_first_place_Å": 1.2}}], "level_(+1/−1)_from_the_conduction_edge_eV": {"r²SCAN": 1.07, "HSE06": 0.88, "DD-PBE0": 0.53, "HISS": 0.45, "HSE06, relaxed": 0.84}, "that_level_with_each_form_at_−1_eV": {"searched as H⁻ on metal": {"r²SCAN": 1.32, "HSE06": 1.14, "DD-PBE0": 0.79, "HISS": 0.65, "HSE06, relaxed": 1.1}, "searched as a hydroxyl beside two trapped electrons": {"r²SCAN": 1.07, "HSE06": 0.88, "DD-PBE0": 0.53, "HISS": 0.45, "HSE06, relaxed": 0.84}}, "that_level_with_the_lower_forms_one_hop_away_eV": {"r²SCAN": 1.07, "HSE06": 0.88, "DD-PBE0": 0.53, "HISS": 0.45, "HSE06, relaxed": 0.84}, "stable_charge_at_the_conduction_edge,_before_any_hop": {"r²SCAN": "+1", "HSE06": "+1", "DD-PBE0": "+1", "HISS": "+1", "HSE06, relaxed": "+1"}, "those_methods_agree_on_it": true, "notes": ["At charge +1, the film doesn't go back once the defect is undone, but in r²SCAN stays 0.93 eV over where it began.", "In the second form at −1, a start whose charge was trapped further off, and so doesn't count as this defect's, lay 0.2 eV lower in the search.", "In the second form at −1, the film doesn't go back once the defect is undone, but in r²SCAN stays 0.63 eV over where it began."], "note_on_the_runs": "A run of rough relaxations has up to four, with the time of all and the steps of the longest.", "run_times": ["rough r²SCAN relaxations of a search, in our DFT code, 64 runs (155 to 156 atoms): 83 to 2,010 s each on 4 vCPUs (AMD EPYC, Intel Xeon).", "relaxations with a learned potential, and not DFT, 2 runs (156 atoms): 8 s each on one shared H100.", "r²SCAN relaxation and single point, in our DFT code, 7 runs (155 to 156 atoms): 118 to 492 s each on 8 vCPUs (AMD EPYC, Intel Xeon).", "single points in HSE06, DD-PBE0, HISS, with the search for lower states, in our DFT code, 4 runs (155 to 156 atoms): 36 to 60 s each on one H100.", "HSE06 relaxation and single point, in our DFT code, 4 runs (155 to 156 atoms): 26 to 39 s each on one H100.", "r²SCAN force constants by finite differences, in our DFT code, 3 runs (156 atoms): 276 to 504 s each on 8 vCPUs (AMD EPYC, Intel Xeon).", "the molecule H₂ in each method, in our DFT code (2 atoms): 46 s on one H200.", "single points in r²SCAN, HSE06, DD-PBE0, HISS, with the search for lower states, in our DFT code (155 atoms): 118 s on one H100.", "single points in HSE06, with the search for lower states, in our DFT code (155 atoms): 48 s on one H100."]}